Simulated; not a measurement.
{"formula": "LiInGaI3", "space_group": "P2_1/m", "property": "orbital make-up of the electronic states", "method": {"name": "r²SCAN+rVV10, with Löwdin's projections of the states", "program": "our DFT code", "known_error": "In our tests on 61 crystals, our DFT code and VASP agreed within 0.05 eV on a centre and 1 point on a share nine times in ten, but another choice of orbitals often changes a share by 10 to 60% of itself, and typically moves a centre by 0.1 eV, or by 0.3 for an early metal's d and 0.7 for a metal's p."}, "notes": ["Our DFT code projects the states on free atoms' orbitals, made orthogonal by Löwdin's method, and our own script averages over energy, so counts and shares are approximate.", "A shell's centre is the mean energy of the middle 80% of its filled states, over all its element's atoms, and its marks are the means around their 10% and 90% points. Its count includes its share of the bonds, so a formally empty shell has one too.", "Energies are from the valence-band top, and states are counted down to −17 eV. A shell may have gaps between its marks, so its centre is a mean and needn't be a level. Weight in a distant band can pull a mark far out, and the centre too.", "The shares of the highest filled and the lowest empty state are means over any states that are degenerate with them. Those within 0.3 eV can differ, since a flatter band nearby can outweigh that state.", "The rest of the states lies in shells that aren't named, such as most elements' outer s, or in no orbital, as between the atoms. Most metals' empty p shells aren't projected on, so their neighbours' counts and shares take in part of that weight.", "These states are calculated without spin–orbit coupling, which would split I 5p and In 5p.", "The remaining notes are on the crystal's structure and ground state.", "The gap of a halide in r²SCAN+rVV10 is typically 25 to 35% too narrow, by our tests."], "values": {"filled_shells": {"In 5s": {"electrons_per_atom": 1.9, "centre_eV": -3.19, "lower_mark_eV": -5.1, "upper_mark_eV": -0.7}, "In 5p": {"electrons_per_atom": 1.0, "centre_eV": null, "lower_mark_eV": null, "upper_mark_eV": -1.2}, "Ga 4s": {"electrons_per_atom": 1.9, "centre_eV": -3.77, "lower_mark_eV": -5.5, "upper_mark_eV": -0.5}, "Ga 4p": {"electrons_per_atom": 1.1, "centre_eV": null, "lower_mark_eV": null, "upper_mark_eV": -1.6}, "I 5p": {"electrons_per_atom": 5.3, "centre_eV": -2.54, "lower_mark_eV": -4.3, "upper_mark_eV": -1.2}}, "shares_within_0.3_eV_of_the_valence_band_top_percent": {"I 5p": 52, "Ga 4s": 24, "In 5s": 17, "In 5p": 3, "Ga 4p": 2, "the rest": 2}, "shares_within_0.3_eV_of_the_conduction_band_bottom_percent": {"In 5p": 43, "Ga 4p": 36, "I 5p": 4, "the rest": 16}, "shares_of_the_highest_filled_state_percent": {"I 5p": 52, "Ga 4s": 26, "In 5s": 18, "Ga 4p": 2, "the rest": 2}, "shares_of_the_lowest_empty_state_percent": {"In 5p": 41, "Ga 4p": 39, "I 5p": 2, "the rest": 17}}, "structure": {"cell": {"a": 9.294, "b": 4.667, "c": 10.202, "beta": 102.98}, "sites": [["Li", "2e", 0.0941, 0.25, 0.1045], ["In", "2e", 0.1865, 0.25, 0.7207], ["Ga", "2e", 0.6577, 0.25, 0.6357], ["I", "2e", 0.1016, 0.25, 0.3752], ["I", "2e", 0.5694, 0.25, 0.3212], ["I", "2e", 0.7944, 0.25, 0.9789]], "relaxed_in": "r²SCAN+rVV10", "starting_structure": "a calculated one from the Alexandria database"}, "ground_state": {"method": "r²SCAN+rVV10", "program": "our DFT code", "energy_above_hull_meV_per_atom": 88, "magnetic_order": "none"}, "notes_on_the_results": {"notes": ["Part of In 5p lies far down, among the s bands, which pull its lower mark down to −12.7 eV, and can pull its centre too, which comes out at −4.07 eV, so neither is given as a value.", "Part of Ga 4p lies far down, among the s bands, which pull its lower mark down to −12.7 eV, and can pull its centre too, which comes out at −4.10 eV, so neither is given as a value."]}, "run_times": {"this_property": ["Our DFT code, r²SCAN+rVV10 single point with density of states (12 atoms, 54 k-points, 432-point k-mesh for the density of states): 58 s on 16 vCPUs (Intel Xeon)."]}}